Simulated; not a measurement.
{"formula": "Ca2Pd4As3", "space_group": "I-4m2", "property": "plasma frequency and Fermi velocity", "method": {"name": "r²SCAN", "program": "The DFT code and BoltzTraP2 26.3.1", "known_error": "In our tests on 28 metals, its plasma frequencies missed the measured ones by 13% in the median and were mostly too high, most of all in the magnets Fe and FeSn, at 1.7 and 2.6 times the measured."}, "notes": ["BoltzTraP2 interpolated the bands from 302 irreducible k-points. The sums over the Fermi surface are at 300 K, without spin–orbit coupling. The plasma frequency is Drude's, unscreened. All electrons are taken to have one mean free path λ, which isn't calculated. Correlations that make electrons heavier are left out."], "structure": {"cell": {"a": 4.226, "c": 19.886}, "sites": [["Ca", "4e", 0, 0, 0.1278], ["Pd", "4e", 0, 0, 0.3049], ["Pd", "4f", 0, 0.5, 0.0006], ["As", "2c", 0, 0.5, 0.25], ["As", "4e", 0, 0, 0.426]], "relaxed_in": "r²SCAN", "starting_structure": "a calculated one, made by putting other elements into a structure from the Materials Project or the Crystallography Open Database and relaxing it with the learned potential PET-OMat"}, "values": {"plasma_frequency_eV": 3.44, "rms_fermi_velocity_1e5_m_per_s": 5.02, "resistivity_times_mean_free_path_1e-16_ohm_m2": 21.5, "lowest_plasma_frequency_eV": 2.3, "highest_plasma_frequency_eV": 3.89, "resistivity_times_mean_free_path_along_best_axis_1e-16_ohm_m2": 17.1, "resistivity_times_mean_free_path_along_worst_axis_1e-16_ohm_m2": 44.3}, "ground_state": {"method": "r²SCAN", "program": "dft", "energy_above_hull_meV_per_atom": 9, "magnetic_order": "none"}, "notes_on_the_results": {"notes": ["The plasma frequency is 3.89 eV in the ab plane and 2.30 along c, with a root mean square of 3.44. On their own k-mesh, these sums have 0.36 states per eV and atom at the Fermi level.", "The resistivity times λ is 17.1 × 10⁻¹⁶ Ω m² in the ab plane and 44.3 along c, with a harmonic mean of 21.5."]}, "run_times": {"this_property": ["r²SCAN single point with band energies, 2 runs (9 atoms, 243 k-points): 19 s (bands at 60 k-points) and 30 s (bands at 119 k-points) on 4 vCPUs (AMD EPYC).", "r²SCAN single point with band energies, 3 runs (9 atoms, 243 k-points): from 14 s (bands at 302 k-points) to 25 s (bands at 320 k-points) on 16 vCPUs (AMD EPYC), summing to 62 s.", "BoltzTraP2, band interpolation and Boltzmann transport, 3 runs (9 atoms, 5 bands): from 4 s (302 irreducible k-points) to 5 s (119 irreducible k-points) on 4 vCPUs (Intel Xeon), summing to 14 s.", "Together these used 21 vCPU-minutes."]}}